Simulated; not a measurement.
{"formula": "SrEuNiO2Br2", "space_group": "I4mm", "property": "electric field gradients and quadrupole couplings", "method": {"name": "r²SCAN+U (U = 2.4 eV on Ni)", "program": "our DFT code", "known_error": "In our tests on 74 crystals, none a known magnet or with a U, 83 quadrupole couplings lay typically 10% from the measured ones, but small ones can be far off, and in four salts with nearly degenerate d orbitals Fe's Mössbauer splittings were mostly 1.6 to 3 times too large."}, "notes": ["The gradients are for atoms at rest. Vzz is the tensor's principal value of largest size. A coupling is the size of eQVzz/h, for the isotope's tabulated quadrupole moment Q (Stone, IAEA, INDC(NDS)-0833, 2021). A site's number counts its element's sites in the structure's order.", "Spin–orbit coupling is left out, which can move the gradients at and beside Eu. In our tests it moved some heavy elements' by next to nothing, and Bi's in Bi₂Se₃ by over half.", "The gradient at Ni is less sure than the known error says. In our repeats of gradients over 0.3 × 10²¹ V/m² that passed our other checks, our DFT code's and VASP's sizes differed by over a quarter at 17 of 48 sites of Ni and 12 of 44 of Ir, against 4% of all others.", "We haven't compared a gradient at Eu with measurement, so the known error doesn't cover it.", "The gradients are those of the magnetic state, whose order, uneven filling of the orbitals or slight distortion can give a site a gradient or an asymmetry that the structure's symmetry forbids. Where it makes a site's atoms differ, the largest is given. An NQR line leaves out the hyperfine field of that order, which would split it.", "The remaining notes are on the crystal's structure and ground state.", "r²SCAN can make the volume of a compound of divalent Eu 5% too small.", "Going by its formulas, the lowest mixture of competing phases holds more trivalent Eu than the crystal does. r²SCAN binds that ion too weakly, and so puts the crystal too low against that mixture, by up to about 40 meV per atom.", "r²SCAN puts europium's filled 4f states too high, so the real gap may be much wider than r²SCAN's.", "r²SCAN+U can choose the wrong magnetic order, or give one to a crystal that really has none."], "caution": "The crystal's structure or ground state is in some doubt; see the notes after the results.", "structure": {"cell": {"a": 4.059, "c": 16.7}, "sites": [["Sr", "2a", 0, 0, 0], ["Eu", "2a", 0, 0, 0.1907], ["Ni", "2a", 0, 0, 0.597], ["O", "4b", 0, 0.5, 0.098], ["Br", "2a", 0, 0, 0.4222], ["Br", "2a", 0, 0, 0.7702]], "relaxed_in": "r²SCAN+U (U = 2.4 eV on Ni)", "starting_structure": "a calculated one from the Open Quantum Materials Database"}, "values": {"sites": {"Sr": {"Vzz_1e21_V_per_m2": 2.49, "asymmetry": 0.03, "isotope": "87Sr", "quadrupole_coupling_size_MHz": 18.3, "highest_NQR_line_MHz": 3.06}, "Eu": {"Vzz_1e21_V_per_m2": 7.69, "asymmetry": 0.51, "isotope": "151Eu", "quadrupole_coupling_size_MHz": 168, "highest_NQR_line_MHz": 48.1}, "Ni": {"Vzz_1e21_V_per_m2": 13.2, "asymmetry": 0.15, "isotope": "61Ni", "quadrupole_coupling_size_MHz": 51.8, "highest_NQR_line_MHz": 26.0}, "O": {"Vzz_1e21_V_per_m2": 5.97, "asymmetry": 0.25, "isotope": "17O", "quadrupole_coupling_size_MHz": 3.7, "highest_NQR_line_MHz": 1.1}, "Br1": {"Vzz_1e21_V_per_m2": 4.3, "asymmetry": 0.01, "Vzz_axis": "along c (towards a neighbouring Ni)", "isotope": "79Br", "quadrupole_coupling_size_MHz": 32.1, "highest_NQR_line_MHz": 16.1}, "Br2": {"Vzz_1e21_V_per_m2": 3.84, "asymmetry": 0.03, "Vzz_axis": "along c (towards a neighbouring Ni)", "isotope": "79Br", "quadrupole_coupling_size_MHz": 28.6, "highest_NQR_line_MHz": 14.3}}}, "ground_state": {"method": "r²SCAN+U", "program": "our DFT code", "energy_above_hull_meV_per_atom": 133, "magnetic_order": "antiferromagnetic"}, "notes_on_the_results": {"notes": ["By Löwdin's projections, Br1's p orbital along the axis of Vzz holds 1.79 electrons, and the two across it 1.80 each on average; Br2's p orbital along the axis of Vzz holds 1.79 electrons, and the two across it 1.79 each on average. These counts move charge from anions to cations, so they compare only between sites with like neighbours, and to about 0.03 electron. In our tests an imbalance of under 0.2 electron followed the gradient poorly.", "The remaining notes are on the crystal's structure and ground state.", "The lowest calculated mixture of competing phases rests on the fitted energy of Ni, with which that metal's compounds are usually off by 0.1 eV for each of its atoms, and seldom by over 0.3. Alloys and other metal-rich compounds of Ni are left out in r²SCAN+U, and one of them might lower the mixture.", "The electrons with a U may settle in several states, and this is the lowest that a search found in this cell."]}, "run_times": {"this_property": ["Our DFT code, r²SCAN+U single point with electric field gradients (14 atoms, 288 k-points, spin-polarised): 91 s on 16 vCPUs (AMD EPYC).", "Our DFT code, r²SCAN+U single point (14 atoms, 288 k-points, spin-polarised): 3.8 min on 16 vCPUs (Intel Xeon).", "Together these used 85 vCPU-minutes."]}}